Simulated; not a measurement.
{"formula": "YSc4Se5", "space_group": "Immm", "property": "plasma frequency and Fermi velocity", "method": {"name": "r²SCAN", "program": "The DFT code and BoltzTraP2 26.3.1", "known_error": "In our tests on 28 metals, its plasma frequencies missed the measured ones by 13% in the median and were mostly too high, most of all in the magnets Fe and FeSn, at 1.7 and 2.6 times the measured."}, "notes": ["BoltzTraP2 interpolated the bands from 3591 irreducible k-points. The sums over the Fermi surface are at 300 K, without spin–orbit coupling. The plasma frequency is Drude's, unscreened. All electrons are taken to have one mean free path λ, which isn't calculated. Correlations that make electrons heavier are left out."], "values": {"plasma_frequency_eV": 5.54, "rms_fermi_velocity_1e5_m_per_s": 6.47, "resistivity_times_mean_free_path_1e-16_ohm_m2": 10.8, "lowest_plasma_frequency_eV": 5.3, "highest_plasma_frequency_eV": 5.8, "resistivity_times_mean_free_path_along_best_axis_1e-16_ohm_m2": 9.95, "resistivity_times_mean_free_path_along_worst_axis_1e-16_ohm_m2": 11.9}, "structure": {"cell": {"a": 3.9, "b": 5.542, "c": 19.527}, "sites": [["Y", "2a", 0, 0, 0], ["Sc", "4i", 0, 0, 0.2034], ["Sc", "4i", 0, 0, 0.4001], ["Se", "2d", 0.5, 0, 0.5], ["Se", "4j", 0.5, 0, 0.1063], ["Se", "4j", 0.5, 0, 0.3013]], "relaxed_in": "r²SCAN", "starting_structure": "a calculated one from the Alexandria database"}, "ground_state": {"method": "r²SCAN", "program": "dft", "energy_above_hull_meV_per_atom": 38, "magnetic_order": "none"}, "notes_on_the_results": {"notes": ["The plasma frequency is 5.80 eV along b, 5.52 along c and 5.30 along a, with a root mean square of 5.54. On their own k-mesh, these sums have 0.59 states per eV and atom at the Fermi level.", "The resistivity times λ is 9.95 × 10⁻¹⁶ Ω m² along b, 10.8 along c and 11.9 along a, with a harmonic mean of 10.8."]}, "run_times": {"this_property": ["r²SCAN single point with band energies, 10 runs (10 atoms, 240 k-points): from 9 s (bands at 65 k-points) to 48 s (bands at 1,795 k-points) on 16 vCPUs (AMD EPYC), summing to 4.1 min.", "BoltzTraP2, band interpolation and Boltzmann transport, 4 runs (10 atoms): from 7 s (8 bands, 65 irreducible k-points) to 13 s (9 bands, 1,104 irreducible k-points) on 4 vCPUs (AMD EPYC), summing to 35 s.", "BoltzTraP2, band interpolation and Boltzmann transport (10 atoms, 9 bands, 3,591 irreducible k-points): 41 s on 32 vCPUs (AMD EPYC).", "Together these used 90 vCPU-minutes."]}}